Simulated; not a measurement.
{"formula": "Sc2IrPd3Ge4", "space_group": "P-4m2", "property": "Mössbauer parameters", "of": {"nucleus": "193Ir"}, "method": {"name": "r²SCAN", "program": "dft", "known_error": "These runs use's own PAW data, which differ from the ground state's."}, "notes": ["Spin–orbit coupling is left out, which can move the gradients at and beside Ir. In our tests it moved some heavy elements' by next to nothing, and Bi's in Bi₂Se₃ by over half."], "values": {"sites": {"Ir": {"isomer_shift_mm_per_s": -0.42, "quadrupole_splitting_mm_per_s": -0.92, "Vzz_1e21_V_per_m2": -5.94, "asymmetry": 0, "Vzz_axis": "along c"}}}, "structure": {"cell": {"a": 3.941, "c": 11.051}, "sites": [["Sc", "2g", 0, 0.5, 0.2276], ["Pd", "1a", 0, 0, 0], ["Pd", "2g", 0, 0.5, 0.6472], ["Ir", "1b", 0.5, 0.5, 0], ["Ge", "1c", 0.5, 0.5, 0.5], ["Ge", "1d", 0, 0, 0.5], ["Ge", "2g", 0, 0.5, 0.8629]], "relaxed_in": "r²SCAN", "starting_structure": "a guess, made by putting other elements into a known structure and scaling its cell"}, "ground_state": {"method": "r²SCAN", "program": "dft", "energy_above_hull_meV_per_atom": 130, "magnetic_order": "none"}, "notes_on_the_results": {"notes": ["The parameters are for atoms at rest. Velocities are for the γ ray of 73 keV. The splitting has the sign of eQVzz, for the ground level's tabulated quadrupole moment Q of +751 mb (Stone, IAEA, INDC(NDS)-0833, 2021).", "By Löwdin's projections in the DFT code, Ir's d orbitals hold 8.10 electrons, and dxy + dx²−y² − (dxz + dyz)/2 − dz² is −0.02, with z along the axis of Vzz. These counts move charge from anions to cations, so they compare only between sites with like neighbours, and to about 0.03 electron. A positive imbalance makes Vzz more positive, but uneven p orbitals, which aren't counted, often outweigh it.", "The isomer shift is against Ir metal, from the density at the nucleus by a straight line that is fitted to the measured shifts of 7 sites. So few sites make the known error itself unsure, and five of them are complex ions, which we calculated in salts of our own choice."]}, "run_times": {"this_property": ["r²SCAN single point with electric field gradients (10 atoms, 2,250 k-points): 4.0 min on 4 vCPUs (Intel Xeon).", "r²SCAN single point with electric field gradients on a coarser k-mesh as a check (10 atoms, 1,024 k-points): 2.0 min on 4 vCPUs (Intel Xeon).", "r²SCAN single point (10 atoms, 486 k-points): 47 s on 4 vCPUs (AMD EPYC).", "Together these used 27 vCPU-minutes."]}}